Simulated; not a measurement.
{"formula": "La6RuSe5", "space_group": "C2/m", "property": "plasma frequency and Fermi velocity", "method": {"name": "r²SCAN+rVV10", "program": "The DFT code and BoltzTraP2 26.3.1", "known_error": "In our tests on 28 metals, its plasma frequencies missed the measured ones by 13% in the median and were mostly too high, most of all in the magnets Fe and FeSn, at 1.7 and 2.6 times the measured."}, "notes": ["BoltzTraP2 interpolated the bands from 1241 irreducible k-points. The sums over the Fermi surface are at 300 K, without spin–orbit coupling. The plasma frequency is Drude's, unscreened. All electrons are taken to have one mean free path λ, which isn't calculated. Correlations that make electrons heavier are left out.", "These are the figures of the magnetic order that is given, and can change much with that order."], "caution": "The crystal's structure or ground state is in some doubt; see the notes after the results.", "structure": {"cell": {"a": 7.495, "b": 12.927, "c": 7.444, "beta": 109.55}, "sites": [["La", "4i", 0.233, 0, 0.7601], ["La", "8j", 0.235, 0.1566, 0.2366], ["Ru", "2a", 0, 0, 0], ["Se", "2d", 0, 0.5, 0.5], ["Se", "4g", 0, 0.3343, 0], ["Se", "4h", 0, 0.1749, 0.5]], "relaxed_in": "r²SCAN+rVV10", "starting_structure": "a calculated one from the Alexandria database"}, "values": {"plasma_frequency_eV": 1.67, "rms_fermi_velocity_1e5_m_per_s": 1.96, "resistivity_times_mean_free_path_1e-16_ohm_m2": 37.0, "lowest_plasma_frequency_eV": 1.5, "highest_plasma_frequency_eV": 1.78, "resistivity_times_mean_free_path_along_best_axis_1e-16_ohm_m2": 33.2, "resistivity_times_mean_free_path_along_worst_axis_1e-16_ohm_m2": 45.0, "spin_polarisation_of_current_percent": -8}, "ground_state": {"method": "r²SCAN+rVV10", "program": "dft", "energy_above_hull_meV_per_atom": 10, "magnetic_order": "ferromagnetic", "kind_of_order_is_decided_in_this_method": false}, "notes_on_the_results": {"notes": ["The plasma frequency is 1.78 eV along b, 1.72 at 6° from the normal to the bc plane and 1.50 at 6° from c, with a root mean square of 1.67.", "The resistivity times λ is 33.2 × 10⁻¹⁶ Ω m² along b, 34.8 at 8° from the normal to the bc plane and 45.0 at 8° from c, with a harmonic mean of 37.0.", "The mean plasma frequency is 1.13 eV for the majority spin and 1.23 eV for the minority spin, which add in squares. In these sums the two spins have 0.34 and 0.44 states per eV and atom, with root-mean-square velocities of 2.02 and 1.92 × 10⁵ m/s. With one relaxation time, the current's spin polarisation is 8%, in favour of the minority spin.", "The remaining notes are on the crystal's structure and ground state.", "The magnetic order is undecided, since the lowest states are too close to rank with confidence. DFT often gives a metal weak moments that the real one lacks, so this one's may not be real."]}, "run_times": {"this_property": ["r²SCAN+rVV10 single point with band energies, 8 runs (12 atoms, 288 k-points, spin-polarised): from 69 s (bands at 77 k-points) to 2.3 min (bands at 621 k-points) on 16 vCPUs (AMD EPYC), summing to 15 min.", "BoltzTraP2, band interpolation and Boltzmann transport, 4 runs (12 atoms, 10 bands): from 4 s (77 irreducible k-points) to 12 s (1,241 irreducible k-points) on 4 vCPUs (AMD EPYC), summing to 27 s.", "Together these used 4.1 vCPU-hours."]}}